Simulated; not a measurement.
{"formula": "GaAlSb2", "space_group": "P-4m2", "property": "a dopant's or impurity's charge states, levels and formation energy", "of": {"defect": "Li on Ga's site"}, "series": ["Guests on Ga's site in GaAlSb2 (P-4m2)", "Li on Ga's site in different crystals"], "results": {"r²SCAN+rVV10": {"method": {"name": "r²SCAN+rVV10 supercell at one k-point, searched from several starting structures in PBEsol, corrected for its size, and set against HSE06's band edges, with the energies of the states that are stable or nearly so from a larger supercell of 96 atoms at four k-points", "program": "VASP 6.6.1 for the supercells and the alignment of the band edges, and our DFT code for the host's permittivities, gap in HSE06 and competing phases, with our own scripts for the search, the relaxations and the size correction", "known_error": "As it's run here, against 16 measured levels of s and p elements on a site (12 in Si or Ge), this method was 0.09 eV off on average, or 7% of the gap (34% at worst), where guessing mid-gap is 31% off. That passed our mark. It gave no value for 2 more. The tests of the method as it's run here weren't blind: the calculation, and our rules for which values count, were refined after results on those cases had been seen, though nothing was fitted to them. Formation energies were checked only for 8 interstitial 3d metals in Si, and were 0.43 eV (16%) from measured ones on average, and mostly too low.", "formation_energies": "They are VASP's, all raised by 0.01 eV, which is our DFT code's difference from it on single points at a charge of −2, each with its own elements. That is because VASP's PAW files here are lighter."}, "values": {"host_band_gap_in_HSE06_eV": 1.09, "stable_charges": [0, -1, -2], "further_charges_may_be_stable": true, "transition_levels": [{"charges": "0/-1", "rests_on": "a hydrogen-like model with r²SCAN's band mass", "above_valence_band_eV": 0.02, "below_conduction_band_eV": 1.07, "kind": "shallow acceptor"}, {"charges": "-1/-2", "rests_on": "a hydrogen-like model with r²SCAN's band mass", "above_valence_band_eV": 0.09, "below_conduction_band_eV": 1.01, "kind": "shallow acceptor"}], "formation_energy_with_fermi_level_at_valence_band_top_eV": {"0": 2.16, "-1": 2.18, "-2": 2.27}, "formation_energy_with_fermi_level_in_mid_gap_eV": 1.18, "growth_for_these_energies": {"favours_the_defect": "most", "chemical_potentials_from_elements_at_0_K_eV": {"Li": -1.01, "Ga": -0.41}, "in_equilibrium_with": ["elemental Sb", "solid GaSb from the Materials Project", "solid AlSb from the Materials Project", "solid Li₃AlSb₂ from our own calculations"]}}, "bader_charges": {"method": "Bader's partition of r²SCAN+rVV10's density in our DFT code, on VASP's structures and spins, in units of e. They are usually much smaller than formal charges.", "by_the_cell's_charge": {"−2": {"guest": 0.84, "atom_that_it_replaces": 0.4, "nearest_neighbours": [{"element": "Sb", "count": 4, "mean_charge": -1.41, "in_the_perfect_crystal": -1.12}]}}}, "second_code": {"method": "Our DFT code repeated the stable states in r²SCAN+rVV10 as single points on VASP's structures and spins, with its own PAW files and its own energies of the elements. It then searched each for a lower electronic state, with the spin free and the atoms held. The structures, the band edges, any change in a larger supercell and any hydrogen-like estimate are taken from the first calculation, so those aren't checked.", "formation_energy_from_the_elements_in_mid_gap": {"VASP_eV": 0.57, "dft_eV": 0.58, "difference_as_percent": 1.9}, "search_by_charge": {"−2": "It found no state more than 0.05 eV lower."}}}, "HSE06": {"method": {"name": "HSE06 supercell at one k-point, with the atoms relaxed from where r²SCAN+rVV10 left them after a search in PBEsol, and corrected for its size, with r²SCAN+rVV10's changes of energy in a larger supercell of 96 atoms at four k-points", "program": "Our DFT code, after the semilocal runs in VASP 6.6.1, with our own scripts for the search, the relaxations and the size correction", "known_error": "As it's run here, against 18 measured levels of s and p elements on a site (13 in Si or Ge), this method was 0.08 eV off on average, or 9% of the gap (36% at worst), and mostly too high, where guessing mid-gap is 32% off. That passed our mark. The tests of the method as it's run here weren't blind: the calculation, and our rules for which values count, were refined after results on those cases had been seen, though nothing was fitted to them."}, "values": {"host_band_gap_eV": 1.09, "stable_charges": [0, -1, -2], "further_charges_may_be_stable": true, "transition_levels": [{"charges": "0/-1", "above_valence_band_eV": null, "below_conduction_band_eV": null}, {"charges": "-1/-2", "above_valence_band_eV": 0.41, "below_conduction_band_eV": 0.68, "doubt": "Its hole may be widely spread, which in so small a cell makes it too deep"}]}}, "DD-RSH-CAM": {"method": {"name": "DD-RSH-CAM supercell at one k-point, with the atoms relaxed from where r²SCAN+rVV10 left them after a search in PBEsol, and corrected for its size, with r²SCAN+rVV10's changes of energy in a larger supercell of 96 atoms at four k-points", "program": "Our DFT code, after the semilocal runs in VASP 6.6.1, with our own scripts for the search, the relaxations and the size correction", "known_error": "As it's run here, against 16 measured levels of s and p elements on a site (13 in Si or Ge), this method was 0.10 eV off on average, or 10% of the gap (42% at worst), and mostly too high, where guessing mid-gap is 31% off. That passed our mark. It gave no value for 2 more. The tests of the method as it's run here weren't blind: the calculation, and our rules for which values count, were refined after results on those cases had been seen, though nothing was fitted to them."}, "values": {"host_band_gap_eV": 1.16, "stable_charges": [0, -1, -2], "further_charges_may_be_stable": true, "transition_levels": [{"charges": "0/-1", "above_valence_band_eV": null, "below_conduction_band_eV": null}, {"charges": "-1/-2", "above_valence_band_eV": 0.47, "below_conduction_band_eV": 0.69, "doubt": "Its hole may be widely spread, which in so small a cell makes it too deep"}]}}}, "agreement": "The functionals r²SCAN+rVV10, HSE06 and DD-RSH-CAM agree that this defect can turn negative (an acceptor level), and that it is stable at a charge of 0, −1 and −2. A level counts here however deep it is, and needn't dope the crystal. Further charges may be stable in each. The one level that can be compared is (−1/−2): r²SCAN+rVV10, HSE06 and DD-RSH-CAM put it 8%, 38% and 41% of the way up their gaps, and differ by 33% of the gap. In r²SCAN+rVV10 it is taken as shallow, with a hydrogen-like model's depth. Levels that aren't settled in HSE06 and DD-RSH-CAM are left out of this comparison, and may differ more. These results aren't independent: the hybrids start from r²SCAN+rVV10's structures and spins, or from each other's, and try no other charge, and r²SCAN+rVV10 takes HSE06's band edges.", "formation_energy_from_the_elements_in_mid_gap": {"about": "The guest comes from its element at 0 K, and any atom that it replaces returns to its own, so no compound limits their chemical potentials. The Fermi level is in the middle of HSE06's gap, and each method has its own lowest charge there. The elements have r²SCAN's structures and magnetic orders in each method, but for weak moments and moves worth under 0.05 eV, and any change that r²SCAN found in a larger supercell is added in each. Unless it's noted otherwise, the r²SCAN and rev-vdW-DF2 values are VASP's, shifted by our DFT code's difference from it on single points in r²SCAN. The HSE06 value comes from the same code and supercells as its levels, with no dispersion forces. The rev-vdW-DF2 value comes from single points in VASP on r²SCAN's structures and spins, at each charge within 0.5 eV of the lowest in r²SCAN. HSE06's and rev-vdW-DF2's formation energies haven't been checked against measurements.", "r²SCAN+rVV10": {"program": "VASP, shifted towards our DFT code", "charge": -2, "energy_eV": 0.58}, "HSE06": {"program": "our DFT code", "charge": -2, "energy_eV": 0.62, "by_charge_with_fermi_level_at_valence_band_top_eV": {"−1": 1.3, "−2": 1.72}}, "rev-vdW-DF2": {"program": "VASP, shifted towards our DFT code", "charge": -2, "energy_eV": 0.42}, "agreement": {"on_the_sign": "they agree", "spread_eV": 0.2, "spread_as_percent_of_the_mean_size": 37}}, "explaining_quantities": {"about": "These are for the first supercell, and the charges that came out stable, except those whose energy is only an estimate. Each functional relaxes from the last one's structure, and stops once it's predicted to gain under 8 meV more (16 in r²SCAN, after its first step), so distances may be a few hundredths of an Å off its own minimum, or still the last one's. One k-point can split bonds that should be equal, by as much as 6% for a soft centre in a narrow gap, and so a splitting of that size doesn't show a real distortion. A guest's move off its site may be false too. Orbitals are Kohn–Sham ones at the supercell's one k-point, which misses the band edges, and count from that functional's own valence-band top with no correction for the cell's charge, so they aren't transition levels. The nearest atoms needn't all be bonded.", "host_band_edges_on_r²SCAN+rVV10's_structure_with_the_mean_potentials_aligned": {"r²SCAN+rVV10": {"valence_band_top_eV": 0.0, "conduction_band_bottom_eV": 0.73}, "HSE06": {"valence_band_top_eV": -0.23, "conduction_band_bottom_eV": 0.86}}, "host_static_permittivity_in_r²SCAN_principal_values": [13.6, 13.6, 13.6], "r²SCAN+rVV10": {"moments_and_shares": "within VASP's atomic spheres", "nearest_atoms_of_the_replaced_atom_Å": {"Sb": [2.65, 2.65, 2.65, 2.65]}, "by_charge": {"-2": {"no_atom_moved_in_this_functional": true, "nearest_atoms_Å": {"Sb": [2.59, 2.59, 2.6, 2.61]}, "guest_off_its_site_Å": 0.03, "largest_move_of_a_host_atom_Å": 0.09, "the_cell's_moment_μB": 0, "highest_filled_orbital": {"eV": 0.04, "percent_on_the_guest": 2}, "lowest_empty_orbital": {"eV": 1.53, "percent_on_the_guest": 0}}}}, "HSE06": {"moments_and_shares": "Hirshfeld's and Voronoi's, in our DFT code", "nearest_atoms_of_the_replaced_atom_Å": {"Sb": [2.65, 2.65, 2.66, 2.66]}, "by_charge": {"-1": {"nearest_atoms_Å": {"Sb": [2.6, 2.6, 2.64, 2.64]}, "guest_off_its_site_Å": 0.02, "largest_move_of_a_host_atom_Å": 0.08, "the_cell's_moment_μB": 1, "moment_on_the_guest_μB": 0.02, "highest_filled_orbital": {"eV": -0.03, "percent_on_the_guest": 3}, "lowest_empty_orbital": {"eV": 0.29, "percent_on_the_guest": 4}}, "-2": {"no_atom_moved_in_this_functional": true, "nearest_atoms_Å": {"Sb": [2.59, 2.6, 2.61, 2.61]}, "guest_off_its_site_Å": 0.03, "largest_move_of_a_host_atom_Å": 0.09, "the_cell's_moment_μB": 0, "highest_filled_orbital": {"eV": 0.02, "percent_on_the_guest": 3}, "lowest_empty_orbital": {"eV": 1.91, "percent_on_the_guest": 1}}}}, "DD-RSH-CAM": {"moments_and_shares": "Hirshfeld's and Voronoi's, in our DFT code", "nearest_atoms_of_the_replaced_atom_Å": {"Sb": [2.66, 2.66, 2.66, 2.66]}, "by_charge": {"-1": {"nearest_atoms_Å": {"Sb": [2.59, 2.6, 2.63, 2.63]}, "guest_off_its_site_Å": 0.03, "largest_move_of_a_host_atom_Å": 0.09, "the_cell's_moment_μB": 1, "moment_on_the_guest_μB": 0.02, "highest_filled_orbital": {"eV": -0.02, "percent_on_the_guest": 3}, "lowest_empty_orbital": {"eV": 0.39, "percent_on_the_guest": 4}}, "-2": {"nearest_atoms_Å": {"Sb": [2.59, 2.6, 2.61, 2.61]}, "guest_off_its_site_Å": 0.03, "largest_move_of_a_host_atom_Å": 0.09, "the_cell's_moment_μB": 0, "highest_filled_orbital": {"eV": 0.03, "percent_on_the_guest": 4}, "lowest_empty_orbital": {"eV": 1.91, "percent_on_the_guest": 1}}}}}, "structure": {"host": {"relaxed_in": "r²SCAN+rVV10", "relaxed_by": "our DFT code", "cell": {"a": 4.338, "c": 6.129}, "sites": [["Ga", "1a", 0, 0, 0], ["Al", "1c", 0.5, 0.5, 0.5], ["Sb", "2g", 0, 0.5, 0.2487]], "starting_structure": "an ordered model of a disordered alloy, made by putting other elements into a structure from the Materials Project or the Crystallography Open Database and relaxing it with the learned potential PET-OMat"}, "defect_in_r²SCAN+rVV10": {"supercell_vectors_Å": [[-4.338, -8.677, -6.129], [4.338, -8.677, 6.129], [-8.677, 4.338, 6.129]], "the_16_nearest_atoms_from_the_guest_by_charge_Å": {"-2": [["Sb", -0.01, 2.13, 1.48], ["Sb", -0.01, -2.14, 1.47], ["Sb", -2.11, -0.03, -1.53], ["Sb", 2.11, -0.01, -1.53], ["Ga", 4.29, 0.01, -0.07], ["Ga", -0.04, 4.29, 0.03], ["Al", 2.1, -2.23, 3.03], ["Al", -2.13, 2.21, 3.02], ["Ga", -0.01, -4.31, 0.03], ["Ga", -4.31, -0.02, -0.11], ["Al", 2.1, 2.23, 3.04], ["Al", -2.13, -2.21, 3.03], ["Al", 2.19, 2.11, -3.08], ["Al", -2.22, 2.09, -3.07], ["Al", 2.2, -2.13, -3.09], ["Al", -2.22, -2.13, -3.08]]}}}, "notes": {"on all the methods": ["Charges from 0 to −2 were calculated, in a supercell of 48 atoms whose images lie 11.5 Å apart. There, at one mean-value k-point, away from Γ, VASP relaxed 13 defect structures with PBEsol, and then, with r²SCAN+rVV10, the best at each charge that the defect held. A relaxation stops, often at its first step in the second functional, once it is predicted to gain under 4 meV more in the first or 8 meV in the second (16 after its first step), and that gain is counted. One that runs out of steps may have up to 50 meV left. The size correction (after Kumagai and Oba) uses a static permittivity of 13.6. Of the structures in PBEsol, 4 began from random distortions, at a charge of −2. Where PBEsol left other forms near the best there, the lowest few were relaxed in r²SCAN+rVV10 too. That stage found no clearly lower state that is counted.", "Only the nearest neighbours are listed, so longer bonds may be left out.", "Every value leaves out spin–orbit coupling, which in r²SCAN+rVV10 narrows the host's gap by 0.21 eV (28%).", "The host was relaxed with its symmetry kept. On a coarser k-mesh that both codes took, VASP's gap with the supercell's PAW files differs from our DFT code's in HSE06 by +0.032 eV (+2.9%), and in DD-RSH-CAM by +0.132 eV (+11.2%). The conduction-band bottom is set by our DFT code's gap, so depths below it from VASP's cells would change by as much against VASP's own.", "DD-RSH-CAM's share of exact exchange comes from the electronic permittivity in r²SCAN, and wasn't made self-consistent. Fitted to the screening in the random-phase approximation on r²SCAN's bands, its inverse range is 1.15 Å⁻¹.", "The search can still miss a lower structure. In 91 settled defects of a random sample, twelve further random starting structures at each charge that they held lowered the least energy at some Fermi level by over 0.1 eV in 11, in r²SCAN's first supercell. The median of those falls was 0.4 eV (17% of the gap), and the largest 1.9 eV. Counting unstable charges too, 27 of 424 states fell by over 0.1 eV. This record's values include no such further random structures.", "To scale any error here, 0.1 eV is 9.1% of this crystal's gap in HSE06. The tests and other runs of ours that the methods' notes cite mostly used earlier builds of the programs."], "on r²SCAN+rVV10": ["Aligned by the mean electrostatic potential, HSE06's valence-band top lies 0.23 eV below r²SCAN+rVV10's, and its conduction-band bottom 0.13 eV above r²SCAN+rVV10's, whose gap is 0.73 eV with the supercell's settings. Unless it is said below, a deep level stays put while those edges move, so its depth changes by that edge's shift.", "With r²SCAN+rVV10, VASP also relaxed the states that are stable or nearly so in a larger supercell, of 96 atoms whose images lie 15.0 Å apart, and corrected them likewise. That changed their energies by −0.02 eV at −2. In that cell they and the perfect crystal were last relaxed with four k-points in place of one, which by itself changed their energies by up to 0.01 eV. The results include those changes, while the structures are the first cell's. Any other charge takes the change of the nearest one that was repeated. Counting from the valence-band top, the first cell alone gave (0/−1) shallow, about 0.022 eV from the valence-band top by a hydrogen-like model; (−1/−2) shallow, about 0.087 eV from the valence-band top by a hydrogen-like model.", "The level (0/−1) is shallow: no deeper state of its hole was found by a search that began in PBEsol, and a hydrogen-like model with a calculated band mass of 0.3 free-electron masses binds it by roughly 0.022 eV. The level (−1/−2) is shallow: no deeper state of its hole was found by a search that began in PBEsol, and a hydrogen-like model with a calculated band mass of 0.3 free-electron masses binds it by roughly 0.087 eV.", "At a charge of −2, it has 4 Sb at 2.60 Å, where Ga had 4 Sb at 2.65 Å.", "These energies put the crystal 4 meV per atom above its competing phases of other formulas, which is within the functional's error, so it is taken as level with them, which narrows the chemical potentials' range or fixes them.", "No run was made at a positive charge, since the search stops where PBEsol shows no level of the defect's own for more holes, so such a state isn't ruled out.", "The chemical potentials rest on energies at 0 K in r²SCAN+rVV10, by our DFT code, of the elements, the host and any competing phases, each relaxed within its symmetry and searched for lower magnetic states in small cells. Those phases were picked from lists of known and predicted crystals by earlier calculations and learned potentials' estimates, so one may have been missed. Unmeasured cells that seem to be only the host with a little of the guest weren't counted.", "The potentials depend on a compound of which our lists have no measured structure. If it isn't really so stable, the defect would usually cost less."], "on HSE06": ["Our DFT code then relaxed the perfect cell and two of the defect's structures in HSE06, on the same lattice but without dispersion forces. The perfect cell's atoms moved by up to 0.01 Å, which gained 0.00 eV, and the defect's structures were given the same moves beforehand. The valence-band top and the gap of 1.09 eV are HSE06's by our DFT code for the crystal's own cell, whose atoms were relaxed likewise, but on a k-mesh and with its symmetry kept. That hardly changed the gap.", "A carrier is widely spread in the hybrid. In so small a cell such a hole's exchange with itself and the size correction tend to make its level too deep, and it may really be shallow.", "At each structure's end our DFT code searched for a lower electronic state, with the net spin free. The atoms were held in that search, so it can miss a state that is lower only once they have moved. For the states that count it found none more than 0.03 eV lower.", "With r²SCAN+rVV10, VASP also relaxed the states that are stable or nearly so in a larger supercell, of 96 atoms whose images lie 15.0 Å apart, and corrected them likewise. That changed their energies by −0.02 eV at −2. In that cell they and the perfect crystal were last relaxed with four k-points in place of one, which by itself changed their energies by up to 0.01 eV. HSE06 wasn't run in that cell, and its energies at those charges are given the same changes. Any other charge takes the change of the nearest one that was repeated.", "As the Fermi level rises through the gap, the defect's charge goes from 0 to −1, then −2. (0/−1) isn't settled: at a charge of 0, a further hole may well be held like the one before it, but this method can't show by how much. (−1/−2) lies 0.41 eV above the valence-band top and 0.68 eV below the conduction-band bottom. It isn't known whether the defect can turn positive.", "Counting from the valence-band top, the study from r²SCAN+rVV10's energies, in the same gap, has (0/−1) shallow, about 0.022 eV from the valence-band top by a hydrogen-like model; (−1/−2) shallow, about 0.087 eV from the valence-band top by a hydrogen-like model.", "At a charge of −2, it has 4 Sb at 2.60 Å, where Ga had 4 Sb at 2.65 Å. At a charge of −1, with one unpaired electron, it has 4 Sb at 2.60 to 2.64 Å, where Ga had 4 Sb at 2.65 Å.", "The defect's own relaxation in HSE06 gained 0.01 eV at −1 and 0.00 eV at −2. At a charge of −1 a carrier has a wide orbital, which in so small a cell gains up to 0.09 eV too much by exchange with itself, so it may be bound that much less.", "The following capture's numbers are only for information, and aren't settled, since a carrier has a wide orbital, which so small a cell confines. At a charge of −1 the defect can capture an electron from the conduction-band bottom, which frees 0.68 eV. The atoms then move, by 1.3 amu^½ Å in mass-weighted distance, and give 0.07 eV to phonons, so the emission peaks at 0.61 eV. Of that relaxation, 0.02 eV is the correction for the cell's size, mostly for the ions' polarisation beyond it. The motion and its forces are only those within the cell. They relax too little within the cell for the phonons' energy to be told from noise, but by a classical estimate the band is 0.14 eV wide at half its height at 300 K. As it came, that energy is 30 meV, for a Huang–Rhys factor of 2.3, which is only for information. The two states' parabolas cross 1.4 eV up, which is the classical barrier to capture without light. Any error in HSE06's gap passes into these energies."], "on DD-RSH-CAM": ["Our DFT code then relaxed the perfect cell and two of the defect's structures in DD-RSH-CAM, on the same lattice but without dispersion forces. The perfect cell's atoms moved by up to 0.02 Å, which gained 0.02 eV, and the defect's structures were given the same moves beforehand. The valence-band top and the gap of 1.16 eV are DD-RSH-CAM's by our DFT code for the crystal's own cell, whose atoms were relaxed likewise, but on a k-mesh and with its symmetry kept. That narrowed the gap by 0.01 eV. DD-RSH-CAM's share of exact exchange falls from 100% at short range to 8% at long range, which is the inverse of the crystal's electronic permittivity, and is half way between at 0.4 Å.", "A carrier is widely spread in the hybrid. In so small a cell such a hole's exchange with itself and the size correction tend to make its level too deep, and it may really be shallow.", "At each structure's end our DFT code searched for a lower electronic state, with the net spin free. The atoms were held in that search, so it can miss a state that is lower only once they have moved. For the states that count it found none more than 0.03 eV lower.", "With r²SCAN+rVV10, VASP also relaxed the states that are stable or nearly so in a larger supercell, of 96 atoms whose images lie 15.0 Å apart, and corrected them likewise. That changed their energies by −0.02 eV at −2. In that cell they and the perfect crystal were last relaxed with four k-points in place of one, which by itself changed their energies by up to 0.01 eV. DD-RSH-CAM wasn't run in that cell, and its energies at those charges are given the same changes. Any other charge takes the change of the nearest one that was repeated.", "As the Fermi level rises through the gap, the defect's charge goes from 0 to −1, then −2. (0/−1) isn't settled: at a charge of 0, a further hole may well be held like the one before it, but this method can't show by how much. (−1/−2) lies 0.47 eV above the valence-band top and 0.69 eV below the conduction-band bottom. It isn't known whether the defect can turn positive.", "Counting from the valence-band top, the study from r²SCAN+rVV10's energies, in HSE06's gap of 1.1 eV, has (0/−1) shallow, about 0.022 eV from the valence-band top by a hydrogen-like model; (−1/−2) shallow, about 0.087 eV from the valence-band top by a hydrogen-like model.", "At a charge of −2, it has 4 Sb at 2.60 Å, where Ga had 4 Sb at 2.66 Å. At a charge of −1, with one unpaired electron, it has 4 Sb at 2.59 to 2.63 Å, where Ga had 4 Sb at 2.66 Å.", "The defect's own relaxation in DD-RSH-CAM gained 0.00 eV at −1 and 0.00 eV at −2. At a charge of −1 a carrier has a wide orbital, which in so small a cell gains up to 0.14 eV too much by exchange with itself, so it may be bound that much less.", "The following capture's numbers are only for information, and aren't settled, since a carrier has a wide orbital, which so small a cell confines. At a charge of −1 the defect can capture an electron from the conduction-band bottom, which frees 0.69 eV. The atoms then move, by 1.2 amu^½ Å in mass-weighted distance, and give 0.07 eV to phonons, so the emission peaks at 0.63 eV. Of that relaxation, 0.02 eV is the correction for the cell's size, mostly for the ions' polarisation beyond it. The motion and its forces are only those within the cell. They relax too little within the cell for the phonons' energy to be told from noise, but by a classical estimate the band is 0.14 eV wide at half its height at 300 K. As it came, that energy is 30 meV, for a Huang–Rhys factor of 2.3, which is only for information. The two states' parabolas cross 1.5 eV up, which is the classical barrier to capture without light. Any error in DD-RSH-CAM's gap passes into these energies."]}, "run_times": ["HSE06 single point, with a search for lower states, in our DFT code, 2 runs (48 atoms): 73 to 141 s each on 8 vCPUs (AMD EPYC).", "HSE06 relaxation, with a search for lower states, in our DFT code, 3 runs (48 atoms): 88 to 598 s each on 8 vCPUs (AMD EPYC, Intel Xeon).", "HSE06 band edges of the host in our DFT code (4 atoms): 7 s on 16 vCPUs (AMD EPYC).", "HSE06 relaxation of the host's own cell in our DFT code (4 atoms): 20 s on 8 vCPUs (Intel Xeon).", "HSE06 band edges of the host in our DFT code (4 atoms): 28 s on 8 vCPUs (Intel Xeon).", "DD-RSH-CAM single point, with a search for lower states, in our DFT code, 2 runs (48 atoms): 62 to 301 s each on 8 vCPUs (AMD EPYC, Intel Xeon).", "DD-RSH-CAM relaxation, with a search for lower states, in our DFT code, 3 runs (48 atoms): 146 to 369 s each on 8 vCPUs (AMD EPYC).", "DD-RSH-CAM band edges of the host in our DFT code (4 atoms): 7 s on 16 vCPUs (AMD EPYC).", "DD-RSH-CAM relaxation of the host's own cell in our DFT code (4 atoms): 11 s on 8 vCPUs (AMD EPYC).", "DD-RSH-CAM band edges of the host in our DFT code (4 atoms): 43 s on 8 vCPUs (Intel Xeon).", "HSE06 single point of a reference in our DFT code, 2 runs (1 to 4 atoms): 7 to 23 s each on 8 vCPUs (AMD EPYC).", "r²SCAN+rVV10 single point, with a search for lower states, in our DFT code, 2 runs (48 atoms): 35 to 52 s each on 8 vCPUs (AMD EPYC, Intel Xeon).", "r²SCAN+rVV10 single point of a reference in our DFT code, 2 runs (1 to 4 atoms): 2 to 6 s each on 8 vCPUs (AMD EPYC)."]}